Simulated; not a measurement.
{"material": "amorphous P₀.₆Ga₀.₄O₂.₁ on 4H-SiC", "family": "amorphous insulators on GaN and silicon carbide", "design": {"channel": "4H-SiC", "host": "P", "guest": "Ga", "share": 0.4, "nitrogen": 0}, "what": "one periodic stack of amorphous P₀.₆Ga₀.₄O₂.₁ and 4H-SiC(0001), with two interfaces", "formula": "Ga14C120H24O83P20Si120", "method": "Quenched from the melt with the learned potential PET-MAD, and partly relaxed in r²SCAN with the channel's inner planes held. The barriers use this stack's line-up, HSE06 edges for the channel, and dielectric-dependent PBE0 edges for the vibrating glass. The channel is two mirrored halves, whose backs are capped with hydrogen and face each other across a gap.", "check_against_measurements": {"summary": "Barriers for holes were compared with 18 photoemission values from three groups, mostly of simple oxides on GaN. A change of insulator within one group's values was 0.63 eV off, against 1.03 eV for predicting no change, but among the metal oxides alone it was hardly better than predicting no change. Barriers for electrons failed the same check (1.6 eV off, no better than no change), and oxynitrides, the interface's own dipole and the other properties are unchecked.", "properties": {"barrier for holes": {"bar": "missed, with an error in a change of 0.63 eV, where 0.5 was allowed and predicting no change gives 1.03", "least_change_taken_as_resolved": "0.65 eV"}}, "failed": {"barrier for electrons": "an error in a change of 1.63 eV, against a bar of 0.50 and 1.60 for predicting no change"}}, "known_limit": "Against 12 measured cases on GaN and SiC, ten of this method's conduction edges were within about 0.8 eV, as often high as low. MgO's was about 3 eV too low, and that of an oxide of Al and Ti 1.5 eV too high. So a change in the barrier for electrons between insulators was no better than predicting none.", "caveats": ["By our own rule, a cell is partly crystallised if its cations' strongest Bragg peak is over half a perfect crystal's. Glassy ones have 0.15 to 0.4 of it, and some lie between.", "The hybrid's gaps of these glasses can miss those of real films by about 2 eV either way. Silica's is 9.9 eV against a measured 8.9 (Afanas'ev and Stesmans, 2000), and MgO's barriers on GaN are 2.3 eV for holes and 0.1 for electrons, against a measured 1.2 and 2.8 (Supardan and colleagues, 2019)."], "quench_ps": 13.8, "partly_crystallised": false, "strongest_bragg_peak_of_the_cations": 0.224, "barriers_ev": {"electrons": 0.885, "holes": 4.289}, "r2scan_gap_at_one_k_point_ev": 2.56, "largest_force_left_ev_angstrom": 0.137, "structure_from_learned_potential": {"lattice_angstrom": [[9.228, 5.328, 0.0], [-9.228, 5.328, 0.0], [0.0, 0.0, 48.767]], "sites_fractional": [["Si", 0.9958, 0.506, 0.5639], ["Si", 0.1702, 0.84, 0.5616], ["Si", 0.0008, 0.0066, 0.5614], ["Si", 0.1673, 0.3389, 0.5598], ["Si", 0.3335, 0.6707, 0.5633], ["Si", 0.336, 0.1679, 0.5609], ["Si", 0.5007, 0.5041, 0.5629], ["Si", 0.6658, 0.836, 0.562], ["Si", 0.4968, 0.0014, 0.5611], ["Si", 0.6704, 0.3403, 0.5635], ["Si", 0.8303, 0.6702, 0.5617], ["Si", 0.8354, 0.1711, 0.5607], ["C", 0.1661, 0.6701, 0.5503], ["C", 0.3337, 0.0029, 0.5472], ["C", 0.1686, 0.1704, 0.5489], ["C", 0.3333, 0.5037, 0.5491], ["C", 0.4991, 0.8365, 0.5489], ["C", 0.501, 0.3364, 0.5499], ["C", 0.6652, 0.6699, 0.5484], ["C", 0.8341, 0.0034, 0.5489], ["C", 0.6672, 0.1694, 0.5503], ["C", 0.833, 0.5044, 0.5485], ["C", 0.0016, 0.8397, 0.55], ["C", 0.9998, 0.3392, 0.5488], ["Si", 0.1664, 0.6671, 0.5111], ["Si", 0.3334, 0.0001, 0.5095], ["Si", 0.1672, 0.1671, 0.51], ["Si", 0.3336, 0.501, 0.5105], ["Si", 0.4995, 0.8335, 0.5105], ["Si", 0.5007, 0.3344, 0.5109], ["Si", 0.666, 0.6666, 0.5104], ["Si", 0.8332, 0.0, 0.5102], ["Si", 0.6668, 0.1673, 0.5107], ["Si", 0.8331, 0.5006, 0.5106], ["Si", 0.0002, 0.8344, 0.5106], ["Si", 0.9997, 0.3351, 0.5102], ["C", 0.1667, 0.5, 0.4975], ["C", 0.3333, 0.8333, 0.4975], ["C", 0.1667, 1.0, 0.4975], ["C", 0.3333, 0.3333, 0.4975], ["C", 0.5, 0.6667, 0.4975], ["C", 0.5, 0.1667, 0.4975], ["C", 0.6667, 0.5, 0.4975], ["C", 0.8333, 0.8333, 0.4975], ["C", 0.6667, 1.0, 0.4975], ["C", 0.8333, 0.3333, 0.4975], ["C", 0.0, 0.6667, 0.4975], ["C", 0.0, 0.1667, 0.4975], ["Si", 0.1667, 0.5, 0.4587], ["Si", 0.3333, 0.8333, 0.4587], ["Si", 0.1667, 1.0, 0.4587], ["Si", 0.3333, 0.3333, 0.4587], ["Si", 0.5, 0.6667, 0.4587], ["Si", 0.5, 0.1667, 0.4587], ["Si", 0.6667, 0.5, 0.4587], ["Si", 0.8333, 0.8333, 0.4587], ["Si", 0.6667, 1.0, 0.4587], ["Si", 0.8333, 0.3333, 0.4587], ["Si", 0.0, 0.6667, 0.4587], ["Si", 0.0, 0.1667, 0.4587], ["C", 0.1667, 0.6667, 0.4457], ["C", 0.3333, 0.0, 0.4457], ["C", 0.1667, 0.1667, 0.4457], ["C", 0.3333, 0.5, 0.4457], ["C", 0.5, 0.8333, 0.4457], ["C", 0.5, 0.3333, 0.4457], ["C", 0.6667, 0.6667, 0.4457], ["C", 0.8333, 0.0, 0.4457], ["C", 0.6667, 0.1667, 0.4457], ["C", 0.8333, 0.5, 0.4457], ["C", 0.0, 0.8333, 0.4457], ["C", 0.0, 0.3333, 0.4457], ["Si", 0.1667, 0.6667, 0.407], ["Si", 0.3333, 0.0, 0.407], ["Si", 0.1667, 0.1667, 0.407], ["Si", 0.3333, 0.5, 0.407], ["Si", 0.5, 0.8333, 0.407], ["Si", 0.5, 0.3333, 0.407], ["Si", 0.6667, 0.6667, 0.407], ["Si", 0.8333, 0.0, 0.407], ["Si", 0.6667, 0.1667, 0.407], ["Si", 0.8333, 0.5, 0.407], ["Si", 0.0, 0.8333, 0.407], ["Si", 0.0, 0.3333, 0.407], ["C", 1.0, 0.5, 0.3943], ["C", 0.1667, 0.8333, 0.3943], ["C", 0.0, 0.0, 0.3943], ["C", 0.1667, 0.3333, 0.3943], ["C", 0.3333, 0.6667, 0.3943], ["C", 0.3333, 0.1667, 0.3943], ["C", 0.5, 0.5, 0.3943], ["C", 0.6667, 0.8333, 0.3943], ["C", 0.5, 1.0, 0.3943], ["C", 0.6667, 0.3333, 0.3943], ["C", 0.8333, 0.6667, 0.3943], ["C", 0.8333, 0.1667, 0.3943], ["Si", 1.0, 0.5, 0.3554], ["Si", 0.1667, 0.8333, 0.3554], ["Si", 0.0, 0.0, 0.3554], ["Si", 0.1667, 0.3333, 0.3554], ["Si", 0.3333, 0.6667, 0.3554], ["Si", 0.3333, 0.1667, 0.3554], ["Si", 0.5, 0.5, 0.3554], ["Si", 0.6667, 0.8333, 0.3554], ["Si", 0.5, 1.0, 0.3554], ["Si", 0.6667, 0.3333, 0.3554], ["Si", 0.8333, 0.6667, 0.3554], ["Si", 0.8333, 0.1667, 0.3554], ["C", 0.1667, 0.6667, 0.3425], ["C", 0.3333, 0.0, 0.3425], ["C", 0.1667, 0.1667, 0.3425], ["C", 0.3333, 0.5, 0.3425], ["C", 0.5, 0.8333, 0.3425], ["C", 0.5, 0.3333, 0.3425], ["C", 0.6667, 0.6667, 0.3425], ["C", 0.8333, 0.0, 0.3425], ["C", 0.6667, 0.1667, 0.3425], ["C", 0.8333, 0.5, 0.3425], ["C", 0.0, 0.8333, 0.3425], ["C", 0.0, 0.3333, 0.3425], ["H", 0.1667, 0.6667, 0.3205], ["H", 0.3333, 0.0, 0.3205], ["H", 0.1667, 0.1667, 0.3205], ["H", 0.3333, 0.5, 0.3205], ["H", 0.5, 0.8333, 0.3205], ["H", 0.5, 0.3333, 0.3205], ["H", 0.6667, 0.6667, 0.3205], ["H", 0.8333, 0.0, 0.3205], ["H", 0.6667, 0.1667, 0.3205], ["H", 0.8333, 0.5, 0.3205], ["H", 0.0, 0.8333, 0.3205], ["H", 0.0, 0.3333, 0.3205], ["Si", 0.0022, 0.5043, 0.9996], ["Si", 0.1699, 0.8347, 0.0004], ["Si", 0.9987, 0.0008, 0.9991], ["Si", 0.1655, 0.3335, 0.9989], ["Si", 0.3306, 0.662, 0.0006], ["Si", 0.3327, 0.1683, 0.0015], ["Si", 0.4995, 0.4957, 0.9985], ["Si", 0.6641, 0.8343, 0.0007], ["Si", 0.5, 0.9978, 0.003], ["Si", 0.6679, 0.3331, 0.0006], ["Si", 0.8349, 0.6666, 0.9985], ["Si", 0.8351, 0.1709, 0.0007], ["C", 0.1678, 0.6686, 0.0135], ["C", 0.3337, 0.0012, 0.0136], ["C", 0.1655, 0.167, 0.0128], ["C", 0.3337, 0.4968, 0.0124], ["C", 0.498, 0.8304, 0.0138], ["C", 0.5013, 0.3329, 0.0132], ["C", 0.6665, 0.6668, 0.0113], ["C", 0.8319, 0.0009, 0.0127], ["C", 0.6677, 0.1669, 0.0135], ["C", 0.8328, 0.5, 0.0128], ["C", 0.0012, 0.8345, 0.012], ["C", 0.0012, 0.3362, 0.0128], ["Si", 0.1665, 0.6668, 0.0517], ["Si", 0.3328, 1.0, 0.0522], ["Si", 0.1663, 0.1669, 0.0514], ["Si", 0.3332, 0.4989, 0.0512], ["Si", 0.4996, 0.8323, 0.0522], ["Si", 0.5003, 0.3337, 0.0517], ["Si", 0.6666, 0.6665, 0.0509], ["Si", 0.8332, 0.0001, 0.0515], ["Si", 0.6674, 0.1673, 0.0521], ["Si", 0.8333, 0.5002, 0.0514], ["Si", 0.0001, 0.8334, 0.0511], ["Si", 0.0006, 0.3341, 0.0514], ["C", 0.1667, 0.5, 0.0644], ["C", 0.3333, 0.8333, 0.0644], ["C", 0.1667, 1.0, 0.0644], ["C", 0.3333, 0.3333, 0.0644], ["C", 0.5, 0.6667, 0.0644], ["C", 0.5, 0.1667, 0.0644], ["C", 0.6667, 0.5, 0.0644], ["C", 0.8333, 0.8333, 0.0644], ["C", 0.6667, 1.0, 0.0644], ["C", 0.8333, 0.3333, 0.0644], ["C", 0.0, 0.6667, 0.0644], ["C", 0.0, 0.1667, 0.0644], ["Si", 0.1667, 0.5, 0.1033], ["Si", 0.3333, 0.8333, 0.1033], ["Si", 0.1667, 1.0, 0.1033], ["Si", 0.3333, 0.3333, 0.1033], ["Si", 0.5, 0.6667, 0.1033], ["Si", 0.5, 0.1667, 0.1033], ["Si", 0.6667, 0.5, 0.1033], ["Si", 0.8333, 0.8333, 0.1033], ["Si", 0.6667, 1.0, 0.1033], ["Si", 0.8333, 0.3333, 0.1033], ["Si", 0.0, 0.6667, 0.1033], ["Si", 0.0, 0.1667, 0.1033], ["C", 0.1667, 0.6667, 0.1162], ["C", 0.3333, 0.0, 0.1162], ["C", 0.1667, 0.1667, 0.1162], ["C", 0.3333, 0.5, 0.1162], ["C", 0.5, 0.8333, 0.1162], ["C", 0.5, 0.3333, 0.1162], ["C", 0.6667, 0.6667, 0.1162], ["C", 0.8333, 0.0, 0.1162], ["C", 0.6667, 0.1667, 0.1162], ["C", 0.8333, 0.5, 0.1162], ["C", 0.0, 0.8333, 0.1162], ["C", 0.0, 0.3333, 0.1162], ["Si", 0.1667, 0.6667, 0.1549], ["Si", 0.3333, 0.0, 0.1549], ["Si", 0.1667, 0.1667, 0.1549], ["Si", 0.3333, 0.5, 0.1549], ["Si", 0.5, 0.8333, 0.1549], ["Si", 0.5, 0.3333, 0.1549], ["Si", 0.6667, 0.6667, 0.1549], ["Si", 0.8333, 0.0, 0.1549], ["Si", 0.6667, 0.1667, 0.1549], ["Si", 0.8333, 0.5, 0.1549], ["Si", 0.0, 0.8333, 0.1549], ["Si", 0.0, 0.3333, 0.1549], ["C", 1.0, 0.5, 0.1677], ["C", 0.1667, 0.8333, 0.1677], ["C", 0.0, 0.0, 0.1677], ["C", 0.1667, 0.3333, 0.1677], ["C", 0.3333, 0.6667, 0.1677], ["C", 0.3333, 0.1667, 0.1677], ["C", 0.5, 0.5, 0.1677], ["C", 0.6667, 0.8333, 0.1677], ["C", 0.5, 1.0, 0.1677], ["C", 0.6667, 0.3333, 0.1677], ["C", 0.8333, 0.6667, 0.1677], ["C", 0.8333, 0.1667, 0.1677], ["Si", 1.0, 0.5, 0.2065], ["Si", 0.1667, 0.8333, 0.2065], ["Si", 0.0, 0.0, 0.2065], ["Si", 0.1667, 0.3333, 0.2065], ["Si", 0.3333, 0.6667, 0.2065], ["Si", 0.3333, 0.1667, 0.2065], ["Si", 0.5, 0.5, 0.2065], ["Si", 0.6667, 0.8333, 0.2065], ["Si", 0.5, 1.0, 0.2065], ["Si", 0.6667, 0.3333, 0.2065], ["Si", 0.8333, 0.6667, 0.2065], ["Si", 0.8333, 0.1667, 0.2065], ["C", 0.1667, 0.6667, 0.2195], ["C", 0.3333, 0.0, 0.2195], ["C", 0.1667, 0.1667, 0.2195], ["C", 0.3333, 0.5, 0.2195], ["C", 0.5, 0.8333, 0.2195], ["C", 0.5, 0.3333, 0.2195], ["C", 0.6667, 0.6667, 0.2195], ["C", 0.8333, 0.0, 0.2195], ["C", 0.6667, 0.1667, 0.2195], ["C", 0.8333, 0.5, 0.2195], ["C", 0.0, 0.8333, 0.2195], ["C", 0.0, 0.3333, 0.2195], ["H", 0.1667, 0.6667, 0.2414], ["H", 0.3333, 0.0, 0.2414], ["H", 0.1667, 0.1667, 0.2414], ["H", 0.3333, 0.5, 0.2414], ["H", 0.5, 0.8333, 0.2414], ["H", 0.5, 0.3333, 0.2414], ["H", 0.6667, 0.6667, 0.2414], ["H", 0.8333, 0.0, 0.2414], ["H", 0.6667, 0.1667, 0.2414], ["H", 0.8333, 0.5, 0.2414], ["H", 0.0, 0.8333, 0.2414], ["H", 0.0, 0.3333, 0.2414], ["O", 0.5203, 0.4052, 0.9113], ["P", 0.3359, 0.0067, 0.6084], ["P", 0.9675, 0.5753, 0.7483], ["O", 0.6075, 0.5371, 0.6886], ["P", 0.1558, 0.2718, 0.7121], ["O", 0.4704, 0.0049, 0.5947], ["O", 0.2084, 0.2789, 0.7729], ["O", 0.3309, 0.4818, 0.9124], ["O", 0.0886, 0.5704, 0.7641], ["O", 0.175, 0.4158, 0.7211], ["O", 0.4963, 0.5127, 0.5957], ["P", 0.6984, 0.8477, 0.6582], ["O", 0.5, 0.997, 0.9691], ["O", 0.7214, 0.7906, 0.9235], ["P", 0.8016, 0.187, 0.749], ["Ga", 0.9815, 0.6492, 0.9459], ["Ga", 0.981, 0.1018, 0.7667], ["O", 0.9548, 0.6709, 0.6432], ["O", 0.0815, 0.9134, 0.6686], ["P", 0.4413, 0.4666, 0.8956], ["O", 0.0213, 0.9543, 0.7667], ["O", 0.6494, 0.8415, 0.9665], ["O", 0.2144, 0.7973, 0.6934], ["O", 0.3398, 0.1658, 0.9671], ["O", 0.7289, 0.9956, 0.6558], ["Ga", 0.5049, 0.6749, 0.6107], ["O", 0.8307, 0.6739, 0.5945], ["O", 0.3311, 0.6574, 0.968], ["O", 0.9169, 0.5241, 0.9142], ["O", 0.7358, 0.391, 0.6806], ["O", 0.0379, 0.9409, 0.8779], ["O", 0.3558, 0.5341, 0.7696], ["O", 0.3446, 0.6726, 0.5962], ["P", 0.1082, 0.9013, 0.7512], ["O", 0.9196, 0.1457, 0.8529], ["O", 0.6611, 0.8361, 0.5948], ["O", 0.057, 0.7098, 0.8778], ["O", 0.9763, 0.5488, 0.7176], ["O", 0.1967, 0.8714, 0.5953], ["O", 0.6688, 0.4911, 0.6403], ["P", 0.0499, 0.5688, 0.8957], ["O", 0.4839, 0.3811, 0.7635], ["O", 0.9388, 0.1016, 0.8037], ["Ga", 0.947, 0.058, 0.8822], ["Ga", 0.3073, 0.6125, 0.933], ["O", 0.9868, 0.3767, 0.6664], ["O", 0.1807, 0.6542, 0.916], ["O", 0.8401, 0.8347, 0.6476], ["P", 0.7205, 0.6847, 0.7033], ["O", 0.9818, 0.5077, 0.5969], ["O", 0.8438, 0.6651, 0.9656], ["O", 0.0086, 0.1621, 0.9121], ["P", 0.4098, 0.2279, 0.7003], ["O", 0.9894, 0.0105, 0.9662], ["O", 0.4132, 0.4137, 0.8092], ["Ga", 0.3435, 0.0056, 0.9509], ["O", 0.3332, 0.1419, 0.5947], ["O", 0.9978, 0.732, 0.7529], ["O", 0.8234, 0.6971, 0.8893], ["O", 0.4921, 0.1427, 0.9286], ["P", 0.3678, 0.4006, 0.7787], ["O", 0.1098, 0.2396, 0.6814], ["Ga", 0.6219, 0.3347, 0.754], ["P", 0.1776, 0.9102, 0.6939], ["O", 0.3803, 0.3885, 0.8689], ["O", 0.6756, 0.1981, 0.7622], ["O", 0.0118, 0.5227, 0.9668], ["O", 0.6957, 0.8051, 0.6905], ["O", 0.7863, 0.0388, 0.7531], ["O", 0.1867, 0.8445, 0.9662], ["O", 0.0888, 0.9224, 0.7183], ["P", 0.6337, 0.4337, 0.6684], ["O", 0.6837, 0.3497, 0.5962], ["O", 0.3144, 0.0696, 0.6921], ["O", 0.147, 0.1537, 0.8374], ["O", 0.7188, 0.6748, 0.7328], ["O", 0.1165, 0.3545, 0.8243], ["O", 0.0592, 0.4697, 0.8765], ["P", 0.7154, 0.7535, 0.8923], ["O", 0.2401, 0.4482, 0.6473], ["O", 0.4827, 0.7778, 0.9235], ["O", 0.528, 0.2557, 0.7198], ["O", 0.0049, 0.0426, 0.5963], ["Ga", 0.2829, 0.3508, 0.8367], ["O", 0.0139, 0.1981, 0.6369], ["P", 0.0009, 0.8021, 0.8923], ["O", 0.4996, 0.4735, 0.9655], ["Ga", 0.6557, 0.147, 0.9481], ["O", 0.8657, 0.1753, 0.5954], ["O", 0.5648, 0.7167, 0.6468], ["O", 0.8125, 0.482, 0.7587], ["Ga", 0.5042, 0.3242, 0.9465], ["O", 0.0544, 0.1433, 0.7282], ["Ga", 0.0027, 0.1679, 0.9481], ["P", 0.935, 0.7756, 0.6596], ["O", 0.1426, 0.3153, 0.5942], ["O", 0.338, 0.0109, 0.6381], ["O", 0.5641, 0.6274, 0.8847], ["Ga", 0.1566, 0.4427, 0.7599], ["O", 0.8121, 0.2288, 0.7183], ["O", 0.8326, 0.1791, 0.9665], ["O", 0.8662, 0.7092, 0.6888], ["O", 0.2606, 0.9544, 0.757], ["Ga", 0.8903, 0.387, 0.6964], ["P", 0.0057, 0.1822, 0.6055], ["P", 0.024, 0.186, 0.8285], ["O", 0.3168, 0.2918, 0.7116], ["Ga", 0.8264, 0.5222, 0.6124], ["O", 0.9562, 0.2863, 0.7627], ["P", 0.6307, 0.8617, 0.936], ["P", 0.0996, 0.338, 0.6572], ["O", 0.1518, 0.3255, 0.9656], ["O", 0.7554, 0.8867, 0.8762], ["O", 0.66, 0.3161, 0.9661], ["O", 0.4728, 0.2985, 0.6715], ["O", 0.6977, 0.0181, 0.927], ["O", 0.0375, 0.819, 0.9223]]}, "structure_after_r2scan": {"lattice_angstrom": [[9.228, 5.328, 0.0], [-9.228, 5.328, 0.0], [0.0, 0.0, 48.767]], "sites_fractional": [["Si", 0.9974, 0.5022, 0.5633], ["Si", 0.1703, 0.8368, 0.5615], ["Si", 0.0008, 0.0026, 0.5608], ["Si", 0.168, 0.3358, 0.5597], ["Si", 0.3349, 0.6679, 0.5634], ["Si", 0.3359, 0.1654, 0.5608], ["Si", 0.5014, 0.5007, 0.5627], ["Si", 0.6665, 0.8337, 0.5621], ["Si", 0.4972, 0.9992, 0.561], ["Si", 0.6701, 0.3362, 0.5629], ["Si", 0.8304, 0.6665, 0.5621], ["Si", 0.8361, 0.1683, 0.5609], ["C", 0.1673, 0.6677, 0.5504], ["C", 0.3337, 0.0005, 0.5472], ["C", 0.169, 0.1678, 0.5488], ["C", 0.3338, 0.501, 0.5492], ["C", 0.4998, 0.8346, 0.5491], ["C", 0.5011, 0.3335, 0.5498], ["C", 0.6662, 0.6677, 0.5486], ["C", 0.8342, 0.0011, 0.5489], ["C", 0.6678, 0.1663, 0.5502], ["C", 0.8337, 0.5018, 0.5485], ["C", 0.0011, 0.8358, 0.5502], ["C", 0.0006, 0.3362, 0.5489], ["Si", 0.1668, 0.6667, 0.511], ["Si", 0.3334, 0.9997, 0.5095], ["Si", 0.1674, 0.1667, 0.5099], ["Si", 0.3335, 0.5005, 0.5105], ["Si", 0.4995, 0.8331, 0.5106], ["Si", 0.5006, 0.3339, 0.5107], ["Si", 0.6662, 0.6663, 0.5105], ["Si", 0.833, 0.9996, 0.5102], ["Si", 0.6671, 0.1666, 0.5106], ["Si", 0.8331, 0.5003, 0.5105], ["Si", 1.0, 0.8336, 0.5106], ["Si", 0.9998, 0.3345, 0.5102], ["C", 0.1667, 0.5, 0.4975], ["C", 0.3333, 0.8333, 0.4975], ["C", 0.1667, 1.0, 0.4975], ["C", 0.3333, 0.3333, 0.4975], ["C", 0.5, 0.6667, 0.4975], ["C", 0.5, 0.1667, 0.4975], ["C", 0.6667, 0.5, 0.4975], ["C", 0.8333, 0.8333, 0.4975], ["C", 0.6667, 1.0, 0.4975], ["C", 0.8333, 0.3333, 0.4975], ["C", 0.0, 0.6667, 0.4975], ["C", 0.0, 0.1667, 0.4975], ["Si", 0.1667, 0.5, 0.4587], ["Si", 0.3333, 0.8333, 0.4587], ["Si", 0.1667, 1.0, 0.4587], ["Si", 0.3333, 0.3333, 0.4587], ["Si", 0.5, 0.6667, 0.4587], ["Si", 0.5, 0.1667, 0.4587], ["Si", 0.6667, 0.5, 0.4587], ["Si", 0.8333, 0.8333, 0.4587], ["Si", 0.6667, 1.0, 0.4587], ["Si", 0.8333, 0.3333, 0.4587], ["Si", 0.0, 0.6667, 0.4587], ["Si", 0.0, 0.1667, 0.4587], ["C", 0.1667, 0.6667, 0.4457], ["C", 0.3333, 0.0, 0.4457], ["C", 0.1667, 0.1667, 0.4457], ["C", 0.3333, 0.5, 0.4457], ["C", 0.5, 0.8333, 0.4457], ["C", 0.5, 0.3333, 0.4457], ["C", 0.6667, 0.6667, 0.4457], ["C", 0.8333, 0.0, 0.4457], ["C", 0.6667, 0.1667, 0.4457], ["C", 0.8333, 0.5, 0.4457], ["C", 0.0, 0.8333, 0.4457], ["C", 0.0, 0.3333, 0.4457], ["Si", 0.1667, 0.6667, 0.407], ["Si", 0.3333, 0.0, 0.407], ["Si", 0.1667, 0.1667, 0.407], ["Si", 0.3333, 0.5, 0.407], ["Si", 0.5, 0.8333, 0.407], ["Si", 0.5, 0.3333, 0.407], ["Si", 0.6667, 0.6667, 0.407], ["Si", 0.8333, 0.0, 0.407], ["Si", 0.6667, 0.1667, 0.407], ["Si", 0.8333, 0.5, 0.407], ["Si", 0.0, 0.8333, 0.407], ["Si", 0.0, 0.3333, 0.407], ["C", 1.0, 0.5, 0.3943], ["C", 0.1667, 0.8333, 0.3943], ["C", 0.0, 0.0, 0.3943], ["C", 0.1667, 0.3333, 0.3943], ["C", 0.3333, 0.6667, 0.3943], ["C", 0.3333, 0.1667, 0.3943], ["C", 0.5, 0.5, 0.3943], ["C", 0.6667, 0.8333, 0.3943], ["C", 0.5, 1.0, 0.3943], ["C", 0.6667, 0.3333, 0.3943], ["C", 0.8333, 0.6667, 0.3943], ["C", 0.8333, 0.1667, 0.3943], ["Si", 1.0, 0.5, 0.3554], ["Si", 0.1667, 0.8333, 0.3554], ["Si", 0.0, 0.0, 0.3554], ["Si", 0.1667, 0.3333, 0.3554], ["Si", 0.3333, 0.6667, 0.3554], ["Si", 0.3333, 0.1667, 0.3554], ["Si", 0.5, 0.5, 0.3554], ["Si", 0.6667, 0.8333, 0.3554], ["Si", 0.5, 1.0, 0.3554], ["Si", 0.6667, 0.3333, 0.3554], ["Si", 0.8333, 0.6667, 0.3554], ["Si", 0.8333, 0.1667, 0.3554], ["C", 0.1667, 0.6667, 0.3425], ["C", 0.3333, 0.0, 0.3425], ["C", 0.1667, 0.1667, 0.3425], ["C", 0.3333, 0.5, 0.3425], ["C", 0.5, 0.8333, 0.3425], ["C", 0.5, 0.3333, 0.3425], ["C", 0.6667, 0.6667, 0.3425], ["C", 0.8333, 0.0, 0.3425], ["C", 0.6667, 0.1667, 0.3425], ["C", 0.8333, 0.5, 0.3425], ["C", 0.0, 0.8333, 0.3425], ["C", 0.0, 0.3333, 0.3425], ["H", 0.1667, 0.6667, 0.3205], ["H", 0.3333, 0.0, 0.3205], ["H", 0.1667, 0.1667, 0.3205], ["H", 0.3333, 0.5, 0.3205], ["H", 0.5, 0.8333, 0.3205], ["H", 0.5, 0.3333, 0.3205], ["H", 0.6667, 0.6667, 0.3205], ["H", 0.8333, 0.0, 0.3205], ["H", 0.6667, 0.1667, 0.3205], ["H", 0.8333, 0.5, 0.3205], ["H", 0.0, 0.8333, 0.3205], ["H", 0.0, 0.3333, 0.3205], ["Si", 0.001, 0.5034, 0.9996], ["Si", 0.1685, 0.8338, 0.0002], ["Si", 0.9974, 0.9998, 0.999], ["Si", 0.1639, 0.3327, 0.9987], ["Si", 0.329, 0.6614, 0.0006], ["Si", 0.3313, 0.1674, 0.0015], ["Si", 0.4978, 0.4948, 0.9986], ["Si", 0.6625, 0.8328, 0.0009], ["Si", 0.4989, 0.9967, 0.0031], ["Si", 0.6669, 0.3322, 0.0007], ["Si", 0.8323, 0.665, 0.9988], ["Si", 0.8334, 0.1694, 0.0007], ["C", 0.1664, 0.6676, 0.0134], ["C", 0.3327, 0.0004, 0.0136], ["C", 0.1644, 0.1663, 0.0126], ["C", 0.3322, 0.4962, 0.0123], ["C", 0.4968, 0.8295, 0.0138], ["C", 0.5003, 0.332, 0.0132], ["C", 0.6647, 0.6658, 0.0114], ["C", 0.8305, 0.9996, 0.0126], ["C", 0.6665, 0.166, 0.0135], ["C", 0.8319, 0.4991, 0.0128], ["C", 0.9996, 0.8333, 0.0118], ["C", 0.9998, 0.3351, 0.0126], ["Si", 0.1663, 0.6668, 0.0517], ["Si", 0.3325, 0.9997, 0.0521], ["Si", 0.1661, 0.1668, 0.0514], ["Si", 0.3329, 0.4987, 0.0512], ["Si", 0.4993, 0.8321, 0.0522], ["Si", 0.5001, 0.3335, 0.0517], ["Si", 0.6662, 0.6662, 0.051], ["Si", 0.833, 0.9999, 0.0515], ["Si", 0.6672, 0.167, 0.0521], ["Si", 0.8331, 0.4998, 0.0514], ["Si", 1.0, 0.8333, 0.051], ["Si", 0.0003, 0.334, 0.0514], ["C", 0.1667, 0.5, 0.0644], ["C", 0.3333, 0.8333, 0.0644], ["C", 0.1667, 1.0, 0.0644], ["C", 0.3333, 0.3333, 0.0644], ["C", 0.5, 0.6667, 0.0644], ["C", 0.5, 0.1667, 0.0644], ["C", 0.6667, 0.5, 0.0644], ["C", 0.8333, 0.8333, 0.0644], ["C", 0.6667, 1.0, 0.0644], ["C", 0.8333, 0.3333, 0.0644], ["C", 0.0, 0.6667, 0.0644], ["C", 0.0, 0.1667, 0.0644], ["Si", 0.1667, 0.5, 0.1033], ["Si", 0.3333, 0.8333, 0.1033], ["Si", 0.1667, 1.0, 0.1033], ["Si", 0.3333, 0.3333, 0.1033], ["Si", 0.5, 0.6667, 0.1033], ["Si", 0.5, 0.1667, 0.1033], ["Si", 0.6667, 0.5, 0.1033], ["Si", 0.8333, 0.8333, 0.1033], ["Si", 0.6667, 1.0, 0.1033], ["Si", 0.8333, 0.3333, 0.1033], ["Si", 0.0, 0.6667, 0.1033], ["Si", 0.0, 0.1667, 0.1033], ["C", 0.1667, 0.6667, 0.1162], ["C", 0.3333, 0.0, 0.1162], ["C", 0.1667, 0.1667, 0.1162], ["C", 0.3333, 0.5, 0.1162], ["C", 0.5, 0.8333, 0.1162], ["C", 0.5, 0.3333, 0.1162], ["C", 0.6667, 0.6667, 0.1162], ["C", 0.8333, 0.0, 0.1162], ["C", 0.6667, 0.1667, 0.1162], ["C", 0.8333, 0.5, 0.1162], ["C", 0.0, 0.8333, 0.1162], ["C", 0.0, 0.3333, 0.1162], ["Si", 0.1667, 0.6667, 0.1549], ["Si", 0.3333, 0.0, 0.1549], ["Si", 0.1667, 0.1667, 0.1549], ["Si", 0.3333, 0.5, 0.1549], ["Si", 0.5, 0.8333, 0.1549], ["Si", 0.5, 0.3333, 0.1549], ["Si", 0.6667, 0.6667, 0.1549], ["Si", 0.8333, 0.0, 0.1549], ["Si", 0.6667, 0.1667, 0.1549], ["Si", 0.8333, 0.5, 0.1549], ["Si", 0.0, 0.8333, 0.1549], ["Si", 0.0, 0.3333, 0.1549], ["C", 1.0, 0.5, 0.1677], ["C", 0.1667, 0.8333, 0.1677], ["C", 0.0, 0.0, 0.1677], ["C", 0.1667, 0.3333, 0.1677], ["C", 0.3333, 0.6667, 0.1677], ["C", 0.3333, 0.1667, 0.1677], ["C", 0.5, 0.5, 0.1677], ["C", 0.6667, 0.8333, 0.1677], ["C", 0.5, 1.0, 0.1677], ["C", 0.6667, 0.3333, 0.1677], ["C", 0.8333, 0.6667, 0.1677], ["C", 0.8333, 0.1667, 0.1677], ["Si", 1.0, 0.5, 0.2065], ["Si", 0.1667, 0.8333, 0.2065], ["Si", 0.0, 0.0, 0.2065], ["Si", 0.1667, 0.3333, 0.2065], ["Si", 0.3333, 0.6667, 0.2065], ["Si", 0.3333, 0.1667, 0.2065], ["Si", 0.5, 0.5, 0.2065], ["Si", 0.6667, 0.8333, 0.2065], ["Si", 0.5, 1.0, 0.2065], ["Si", 0.6667, 0.3333, 0.2065], ["Si", 0.8333, 0.6667, 0.2065], ["Si", 0.8333, 0.1667, 0.2065], ["C", 0.1667, 0.6667, 0.2195], ["C", 0.3333, 0.0, 0.2195], ["C", 0.1667, 0.1667, 0.2195], ["C", 0.3333, 0.5, 0.2195], ["C", 0.5, 0.8333, 0.2195], ["C", 0.5, 0.3333, 0.2195], ["C", 0.6667, 0.6667, 0.2195], ["C", 0.8333, 0.0, 0.2195], ["C", 0.6667, 0.1667, 0.2195], ["C", 0.8333, 0.5, 0.2195], ["C", 0.0, 0.8333, 0.2195], ["C", 0.0, 0.3333, 0.2195], ["H", 0.1667, 0.6667, 0.2414], ["H", 0.3333, 0.0, 0.2414], ["H", 0.1667, 0.1667, 0.2414], ["H", 0.3333, 0.5, 0.2414], ["H", 0.5, 0.8333, 0.2414], ["H", 0.5, 0.3333, 0.2414], ["H", 0.6667, 0.6667, 0.2414], ["H", 0.8333, 0.0, 0.2414], ["H", 0.6667, 0.1667, 0.2414], ["H", 0.8333, 0.5, 0.2414], ["H", 0.0, 0.8333, 0.2414], ["H", 0.0, 0.3333, 0.2414], ["O", 0.5203, 0.4035, 0.9117], ["P", 0.3353, 0.0033, 0.6081], ["P", 0.9916, 0.5306, 0.7514], ["O", 0.6133, 0.496, 0.6905], ["P", 0.1733, 0.2297, 0.7119], ["O", 0.4701, 0.002, 0.5948], ["O", 0.2393, 0.2401, 0.772], ["O", 0.3242, 0.4716, 0.9125], ["O", 0.1074, 0.5169, 0.7672], ["O", 0.1924, 0.3703, 0.7229], ["O", 0.4988, 0.5068, 0.5957], ["P", 0.7056, 0.8228, 0.6603], ["O", 0.4988, 0.9961, 0.9691], ["O", 0.7169, 0.7869, 0.9234], ["P", 0.8227, 0.1414, 0.7488], ["Ga", 0.9695, 0.6397, 0.9462], ["Ga", 0.9957, 0.0488, 0.7652], ["O", 0.9622, 0.6521, 0.642], ["O", 0.0916, 0.8813, 0.6708], ["P", 0.4375, 0.4603, 0.896], ["O", 0.0558, 0.9169, 0.7674], ["O", 0.6474, 0.8382, 0.9664], ["O", 0.2272, 0.7518, 0.6893], ["O", 0.3378, 0.1644, 0.9671], ["O", 0.7367, 0.9715, 0.6608], ["Ga", 0.5091, 0.6695, 0.6103], ["O", 0.8295, 0.6637, 0.5951], ["O", 0.327, 0.6585, 0.968], ["O", 0.9121, 0.5162, 0.9145], ["O", 0.7579, 0.3683, 0.6851], ["O", 0.0318, 0.9338, 0.8788], ["O", 0.3849, 0.495, 0.7696], ["O", 0.3478, 0.6679, 0.5965], ["P", 0.134, 0.8526, 0.7524], ["O", 0.9392, 0.1278, 0.8496], ["O", 0.6634, 0.8329, 0.5951], ["O", 0.0497, 0.703, 0.878], ["O", 0.0059, 0.5159, 0.7205], ["O", 0.1969, 0.8673, 0.5953], ["O", 0.6828, 0.4554, 0.6429], ["P", 0.0424, 0.5591, 0.8953], ["O", 0.5158, 0.3434, 0.765], ["O", 0.9609, 0.0543, 0.8024], ["Ga", 0.9401, 0.0499, 0.8825], ["Ga", 0.2995, 0.6008, 0.9338], ["O", 0.0163, 0.361, 0.6691], ["O", 0.1789, 0.6418, 0.9141], ["O", 0.8534, 0.8191, 0.65], ["P", 0.7274, 0.6473, 0.7041], ["O", 0.9841, 0.4986, 0.5964], ["O", 0.8347, 0.6584, 0.9657], ["O", 0.9958, 0.1572, 0.9121], ["P", 0.4266, 0.1814, 0.7015], ["O", 0.989, 0.0101, 0.966], ["O", 0.4362, 0.3743, 0.8097], ["Ga", 0.3426, 0.0044, 0.9514], ["O", 0.3321, 0.138, 0.5947], ["O", 0.0233, 0.6862, 0.7582], ["O", 0.8153, 0.6905, 0.8888], ["O", 0.4898, 0.1412, 0.9287], ["P", 0.397, 0.3627, 0.7789], ["O", 0.1276, 0.2079, 0.6812], ["Ga", 0.6443, 0.2865, 0.7551], ["P", 0.1905, 0.8633, 0.6935], ["O", 0.3764, 0.3809, 0.8694], ["O", 0.697, 0.1496, 0.7629], ["O", 0.0095, 0.5201, 0.9667], ["O", 0.695, 0.7628, 0.6918], ["O", 0.8051, 0.991, 0.7513], ["O", 0.1848, 0.8443, 0.9659], ["O", 0.1036, 0.8597, 0.7198], ["P", 0.6508, 0.3981, 0.6709], ["O", 0.6831, 0.3414, 0.5957], ["O", 0.3275, 0.0231, 0.694], ["O", 0.1683, 0.1275, 0.8368], ["O", 0.7364, 0.6411, 0.7336], ["O", 0.1344, 0.3189, 0.8188], ["O", 0.0407, 0.4578, 0.8752], ["P", 0.7083, 0.7484, 0.8923], ["O", 0.2625, 0.4214, 0.6484], ["O", 0.4764, 0.7666, 0.9239], ["O", 0.5397, 0.2044, 0.7219], ["O", 0.006, 0.0355, 0.5959], ["Ga", 0.2998, 0.3244, 0.8357], ["O", 0.021, 0.1841, 0.637], ["P", 0.9924, 0.7931, 0.8927], ["O", 0.496, 0.4717, 0.9655], ["Ga", 0.6529, 0.1451, 0.9478], ["O", 0.8691, 0.1706, 0.5959], ["O", 0.5774, 0.6986, 0.6465], ["O", 0.834, 0.4348, 0.7601], ["Ga", 0.5024, 0.3221, 0.9472], ["O", 0.0746, 0.0951, 0.727], ["Ga", 0.9972, 0.1658, 0.9485], ["P", 0.9432, 0.7509, 0.6601], ["O", 0.144, 0.3097, 0.5944], ["O", 0.3369, 0.0061, 0.6379], ["O", 0.5568, 0.6221, 0.8847], ["Ga", 0.1805, 0.3939, 0.7621], ["O", 0.8334, 0.1928, 0.7189], ["O", 0.8298, 0.1762, 0.9662], ["O", 0.871, 0.6744, 0.6885], ["O", 0.2873, 0.905, 0.757], ["Ga", 0.913, 0.3575, 0.6984], ["P", 0.0088, 0.175, 0.6054], ["P", 0.0441, 0.1524, 0.8261], ["O", 0.3345, 0.2493, 0.7112], ["Ga", 0.829, 0.5098, 0.6114], ["O", 0.9763, 0.2354, 0.7627], ["P", 0.6236, 0.8557, 0.9363], ["P", 0.1202, 0.3148, 0.658], ["O", 0.1494, 0.3253, 0.9651], ["O", 0.7482, 0.8811, 0.8758], ["O", 0.6587, 0.3147, 0.9661], ["O", 0.496, 0.2532, 0.6734], ["O", 0.6875, 0.0109, 0.9268], ["O", 0.0259, 0.8075, 0.9228]]}, "definitions": "The barrier for holes is the channel's valence edge less the insulator's, and that for electrons is the insulator's conduction edge less the channel's. By our own rule, the glass's valence edge passes over one filled level for every 20 anions, which in oxides usually puts it 0.2 to 0.7 eV under the highest, and with nitrogen can put it further. Its conduction edge passes over up to as many empty levels that are spread over fewer than ten atoms.", "run_times": ["r²SCAN and HSE06 on the channel's crystal (8 atoms): 8 s on 16 vCPUs (Intel Xeon).", "melt, quench and vibrations of the glass with PET-MAD, 6 runs (118 atoms): 2,053 to 2,282 s each on 4 vCPUs (AMD EPYC).", "r²SCAN relaxation of the glass in the DFT code, 6 runs (118 atoms): 238 to 796 s each on 16 vCPUs (AMD EPYC, Intel Xeon).", "levels of the glass in the DFT code, once with HSE06 and twice with dielectric-dependent PBE0, 6 runs (118 atoms): 282 to 841 s each on 16 vCPUs (AMD EPYC, Intel Xeon).", "melt and quench of the insulator on the channel with PET-MAD, 10 runs (285 atoms): 935 to 1,961 s each on 16 vCPUs (AMD EPYC).", "r²SCAN relaxation of the stack in the DFT code, 10 runs (381 atoms): 214 to 496 s each on 16 vCPUs (AMD EPYC, Intel Xeon)."]}